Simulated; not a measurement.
{"formula": "MgHf2Ti", "space_group": "P4/mmm", "property": "plasma frequency and Fermi velocity", "method": {"name": "r²SCAN", "program": "The DFT code and BoltzTraP2 26.3.1", "known_error": "In our tests on 28 metals, its plasma frequencies missed the measured ones by 13% in the median and were mostly too high, most of all in the magnets Fe and FeSn, at 1.7 and 2.6 times the measured."}, "notes": ["BoltzTraP2 interpolated the bands from 4140 irreducible k-points. The sums over the Fermi surface are at 300 K, without spin–orbit coupling. The plasma frequency is Drude's, unscreened. All electrons are taken to have one mean free path λ, which isn't calculated. Correlations that make electrons heavier are left out."], "values": {"plasma_frequency_eV": 3.42, "rms_fermi_velocity_1e5_m_per_s": 3.14, "resistivity_times_mean_free_path_1e-16_ohm_m2": 14.8, "lowest_plasma_frequency_eV": 2.81, "highest_plasma_frequency_eV": 3.69, "resistivity_times_mean_free_path_along_best_axis_1e-16_ohm_m2": 12.7, "resistivity_times_mean_free_path_along_worst_axis_1e-16_ohm_m2": 22.1}, "structure": {"cell": {"a": 3.011, "c": 9.281}, "sites": [["Mg", "1a", 0, 0, 0], ["Hf", "2h", 0.5, 0.5, 0.2761], ["Ti", "1b", 0, 0, 0.5]], "relaxed_in": "r²SCAN", "starting_structure": "a calculated one from the Alexandria database"}, "ground_state": {"method": "r²SCAN", "program": "dft", "energy_above_hull_meV_per_atom": 65, "magnetic_order": "none"}, "notes_on_the_results": {"notes": ["The plasma frequency is 3.69 eV in the ab plane and 2.81 along c, with a root mean square of 3.42. On their own k-mesh, these sums have 0.96 states per eV and atom at the Fermi level.", "The resistivity times λ is 12.7 × 10⁻¹⁶ Ω m² in the ab plane and 22.1 along c, with a harmonic mean of 14.8."]}, "run_times": {"this_property": ["r²SCAN single point with band energies, 7 runs (4 atoms, 486 k-points): from 9 s (bands at 98 k-points) to 22 s (bands at 320 k-points) on 4 vCPUs, summing to 2.1 min.", "r²SCAN single point with band energies, 3 runs (4 atoms, 486 k-points): from 12 s (bands at 1,496 k-points) to 13 s (bands at 2,070 k-points) on 16 vCPUs (AMD EPYC), summing to 38 s.", "BoltzTraP2, band interpolation and Boltzmann transport, 4 runs (4 atoms, 4 bands): from 3 s (98 irreducible k-points) to 15 s (1,496 irreducible k-points) on 4 vCPUs (AMD EPYC), summing to 26 s.", "BoltzTraP2, band interpolation and Boltzmann transport (4 atoms, 4 bands, 4,140 irreducible k-points): 1.7 min on 32 vCPUs (AMD EPYC).", "Together these used 74 vCPU-minutes."]}}